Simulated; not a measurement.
{"formula": "Ag5CrBr8", "space_group": "Cmmm", "property": "effective masses", "method": {"name": "r²SCAN+U+rVV10 without spin–orbit coupling or phonons, as the bare bands' conductivity masses, averaged over each edge's carriers at 300 K", "program": "The DFT code and BoltzTraP2 26.3.1"}, "notes": ["A carrier's mass is the harmonic mean over directions.", "The distance to the next band is the least at one k-point, among the states within 0.1 eV of the edge.", "A density-of-states mass is that of one band with both spins which would hold as many carriers.", "The moments are held in their order, which a real crystal may have lost at 300 K. Another order, even of nearly the same energy, can halve or double a heavy mass.", "These masses can depend strongly on the U, and with the same U two codes differed by a quarter in one of our tests. Real carriers in such a crystal may hop as small polarons, which are left out.", "Coordinates of k are in the reciprocal axes of the conventional cell.", "The remaining notes are on the crystal's structure and ground state.", "In our tests on five chlorides and bromides, the gap in r²SCAN with a U was up to 1.5 eV too narrow.", "r²SCAN+U+rVV10 can choose the wrong magnetic order, or give one to a crystal that really has none."], "caution": "Some of these results are doubtful; see the notes after them.", "structure": {"cell": {"a": 8.006, "b": 11.182, "c": 8.118}, "sites": [["Ag", "2a", 0, 0, 0], ["Ag", "8m", 0.25, 0.25, 0.2399], ["Cr", "2d", 0, 0, 0.5], ["Br", "4i", 0, 0.2571, 0], ["Br", "4j", 0, 0.2274, 0.5], ["Br", "8o", 0.227, 0, 0.2815]], "relaxed_in": "r²SCAN+U+rVV10 (U = 1 eV on Cr)", "starting_structure": "a calculated one, made by putting other elements into a structure from the Materials Project or the Crystallography Open Database and relaxing it with the learned potential PET-OMat"}, "values": {"electron_mass_mₑ": 4.8, "electron_masses_by_direction_mₑ": {"along a": 3.3, "along c": 4.4, "along b": 11}, "electron_density_of_states_mass_mₑ": 5.0, "effective_density_of_conduction_states_at_300_K_per_cm3": 2.8e+20, "conduction_bottom_at": "zone-boundary point k = (0.5, 0.5, 0.5)", "distance_to_the_next_conduction_band_of_its_spin_eV": 0.0, "distance_to_the_conduction_bottom_of_the_other_spin_eV": 0.95, "hole_mass_mₑ": 0.78, "hole_masses_by_direction_mₑ": {"along b": 0.49, "along a": 0.99, "along c": 1.2}, "hole_density_of_states_mass_mₑ": 1.0, "effective_density_of_valence_states_at_300_K_per_cm3": 2.5e+19, "valence_top_at": "zone-boundary point k = (0, 1, 0)", "distance_to_the_next_valence_band_of_its_spin_eV": 0.01, "distance_to_the_valence_top_of_the_other_spin_eV": 0.05}, "ground_state": {"method": "r²SCAN+U+rVV10", "program": "dft", "energy_above_hull_meV_per_atom": 27, "magnetic_order": "ferromagnetic", "kind_of_order_is_decided_in_this_method": false}, "notes_on_the_results": {"notes": ["The gap of these bands, 0.70 eV, is well under HSE06's, 1.70, but HSE06 can overstate the gaps of such compounds, so either may be the nearer.", "The remaining notes are on the crystal's structure and ground state.", "The magnetic order is undecided, since the lowest states are too close to rank with confidence.", "The gap depends on the order: in r²SCAN+U+rVV10 and on the same k-points, another state, with opposed spins and no net moment, has a gap that is 0.09 eV wider."], "on_the_method": {"known_error": "We have no test on magnets or on bands as narrow as its electrons', whose masses depend strongly on the functional and the U, and whose real carriers often hop as small polarons."}}, "run_times": {"this_property": ["r²SCAN+U+rVV10 single point with band energies, 6 runs (14 atoms, 128 k-points, spin-polarised): from 21 s (bands at 200 k-points) to 89 s (bands at 320 k-points) on 16 vCPUs, summing to 4.4 min.", "BoltzTraP2, band interpolation and Boltzmann transport (14 atoms, 8 bands, 669 irreducible k-points): 14 s on 4 vCPUs (AMD EPYC).", "Together these used 71 vCPU-minutes."]}}